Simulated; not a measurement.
{"formula": "Mg2Pd3Ga2", "space_group": "C2/m", "property": "orbital make-up of the electronic states", "method": {"name": "r²SCAN, with Löwdin's projections of the states", "program": "our DFT code", "known_error": "In our tests on 61 crystals, our DFT code and VASP agreed within 0.05 eV on a centre and 1 point on a share nine times in ten, but another choice of orbitals often changes a share by 10 to 60% of itself, and typically moves a centre by 0.1 eV, or by 0.3 for an early metal's d and 0.7 for a metal's p."}, "notes": ["Our DFT code projects the states on free atoms' orbitals, made orthogonal by Löwdin's method, and our own script averages over energy, so counts and shares are approximate.", "A shell's centre is the mean energy of the middle 80% of its filled states, over all its element's atoms, and its marks are the means around their 10% and 90% points. Its count includes its share of the bonds, so a formally empty shell has one too.", "Energies are from the Fermi level, and states are counted down to −12 eV, or −17 for Ga 4s and Ga 4p. A shell may have gaps between its marks, so its centre is a mean and needn't be a level. Weight in a distant band can pull a mark far out, and the centre too.", "Densities of states are of both spins, and are converged to about 5%, except beside narrow peaks and in dips. Those at the Fermi level are averaged over about 0.1 eV, so beside a steep edge they take in its tail.", "The rest of the states lies in shells that aren't named, such as most elements' outer s, or in no orbital, as between the atoms. Most metals' empty p shells aren't projected on, so their neighbours' counts and shares take in part of that weight."], "values": {"filled_shells": {"Pd 4d": {"electrons_per_atom": 9.4, "centre_eV": -3.31, "lower_mark_eV": -4.7, "upper_mark_eV": -1.8}, "Ga 4s": {"electrons_per_atom": 1.3, "centre_eV": -6.87, "lower_mark_eV": -9.3, "upper_mark_eV": -1.7}, "Ga 4p": {"electrons_per_atom": 2.6, "centre_eV": -3.48, "lower_mark_eV": -6.9, "upper_mark_eV": -0.6}}, "states_at_the_fermi_level_per_eV_per_atom": 0.28, "mean_states_per_eV_per_atom_in_ranges_from_the_fermi_level": {"−1.5 to 0 eV": 0.37, "−0.3 to 0 eV": 0.29, "0 to 0.3 eV": 0.27, "0 to 1.5 eV": 0.25}, "shares_at_the_fermi_level_percent": {"Ga 4p": 41, "Pd 4d": 28, "Ga 4s": 6, "the rest": 25}, "states_at_the_fermi_level_per_eV_per_atom_of_its_element": {"Pd 4d": 0.18, "Ga 4s": 0.062, "Ga 4p": 0.4}}, "structure": {"cell": {"a": 9.62, "b": 4.386, "c": 5.218, "beta": 92.41}, "sites": [["Mg", "4i", 0.4154, 0, 0.7456], ["Pd", "2a", 0, 0, 0], ["Pd", "4i", 0.2864, 0, 0.2022], ["Ga", "4i", 0.132, 0, 0.5999]], "relaxed_in": "r²SCAN", "starting_structure": "a calculated one from the Alexandria database"}, "ground_state": {"method": "r²SCAN", "program": "our DFT code", "energy_above_hull_meV_per_atom": 71, "magnetic_order": "none"}, "notes_on_the_results": {"notes": ["Within 1.5 eV of the Fermi level the density of states, per eV and atom and averaged over about 0.1 eV, is highest (0.60) at the lower end of that range. Within 1.5 eV of the Fermi level it is lowest (0.21) at +0.70 eV.", "The remaining notes are on the crystal's structure and ground state.", "Another structure of this formula, one from Alexandria in space group C2/m too but with its atoms arranged differently, lies 50 meV per atom below the crystal."]}, "run_times": {"this_property": ["Our DFT code, r²SCAN single point with density of states (7 atoms, 567 k-points, 3,757-point k-mesh for the density of states): 28 s on 16 vCPUs (Intel Xeon)."]}}